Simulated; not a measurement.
{"formula": "Ag2MnGeSe4", "space_group": "Pmn2_1", "property": "band gap", "method": {"name": "HSE06, without phonons or spin–orbit coupling", "program": "dft", "known_error": "In our tests on eight chalcogenides of divalent manganese, HSE06 missed the measured gap by 0.3 eV on average, and was about 1 eV too narrow in the one oxide."}, "notes": ["Whether the gap is direct is judged in the zone of the magnetic cell, which is twice as large as the crystal's primitive cell and folds its bands.", "The remaining notes are on the crystal's structure and ground state.", "r²SCAN+rVV10 can choose the wrong magnetic order, or give one to a crystal that really has none."], "values": {"band_gap_eV": 1.36, "gap_type": "direct", "least_direct_gap_eV": 1.36}, "structure": {"cell": {"a": 7.997, "b": 7.3, "c": 6.848}, "sites": [["Ag", "4b", 0.2604, 0.1837, 0], ["Mn", "2a", 0, 0.6494, 0.0327], ["Ge", "2a", 0, 0.3285, 0.5226], ["Se", "2a", 0, 0.3347, 0.1767], ["Se", "2a", 0, 0.6238, 0.6628], ["Se", "4b", 0.2417, 0.1625, 0.6229]], "relaxed_in": "r²SCAN+rVV10", "starting_structure": "a calculated one from the Materials Project"}, "ground_state": {"method": "r²SCAN+rVV10", "program": "dft", "energy_above_hull_meV_per_atom": 21, "band_gap_eV": 0.75, "magnetic_order": "antiferromagnetic"}, "run_times": {"this_property": ["HSE06 single point with band energies (32 atoms, 8 k-points, bands at 4 k-points, spin-polarised): 2.1 min on 32 vCPUs (AMD EPYC)."]}}